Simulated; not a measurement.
{"series": "Selective deposition: SiMe₂(nBu)(NMe₂) [butyl(dimethylamino)dimethylsilane] on each surface", "what_changes": "the surface", "about": "These values are gathered from the members' own records, and the series may have further members that aren't given here. A pair of members is compared in the methods that have both. The methods disagree on it if two put it in opposite orders, each by more than any stated margin, and it's otherwise too close to tell if one is within that margin. Signs are counted likewise. A percentage is null where the mean size is within the margin. Agreement between methods doesn't show that they're right.", "quantities": [{"quantity": "the whole molecule's adsorption energy, in eV", "methods_and_checks": ["Plane-wave PAW DFT on slabs in the DFT code. Learned potentials proposed the structures, r²SCAN+rVV10 converged them, and any other method is a single point on those. Energies have no zero-point terms. The fastest of the searched reactions is taken for each member, by transition-state theory at 250 °C and 10 Pa, so its sort can change along the series. No rate can exceed the gas's collisions with a site. A star marks what is bound to the surface, and an amorphous face is one small patch, whose sites may not be typical. A product can fall back until its by-product leaves, or until a further step uses it up, which is assumed to take a second. An H atom that splits off an arriving molecule on a metal is assumed not to return. This method's transition states missed our check against measurements: r²SCAN+rVV10 put 18 of 19, mostly of small molecules on silicon and metals, lower against the gas than experiments do, and was off by 0.38 eV on average (76% of their mean size, or 3.7 decades in a rate at 250 °C), and rev-vdW-DF2 by 0.30 eV (59%). A second check judged r²SCAN+rVV10's mean errors by pass marks that we fixed beforehand. Its measurements are mostly of small molecules, and its desorptions mostly of weakly bound ones, near 200 K. The 55 free-energy barriers to desorption from metals were 22% off, mostly too high, which passes, but is no better than guessing one value for all (rev-vdW-DF2 was 30% off, mostly too low, and misses). Without Au and Ag r²SCAN+rVV10's error is 32%, which would miss. The 31 on bare oxides and graphite were 18% off, which passes (rev-vdW-DF2 was 29% off, and misses). The 20 prefactors of desorption were 1.5 decades off, mostly too high, which only just passes, but is no better than guessing one value for all. The 16 free-energy barriers to a first reaction on metals were 26% off, mostly too low, which misses (rev-vdW-DF2 was 26% off, mostly too low, and misses). The 14 free-energy barriers to a layer's decomposition on metals were 51% off, mostly too high, which misses, and is no better than guessing one value for all (rev-vdW-DF2 was 50% off, and misses). The worst was four times too high, in a perfect layer that left its fragments no free site, and 3 more layers gave no value. The 10 chances that a precursor reacts at a collision were 4.2 decades off, too high in 8, which misses, and is no better than guessing one value for all (rev-vdW-DF2 was 4.0 decades off, too high in 8, and misses). About half of those references are our estimates from the dose that saturates a face, whereas the calculation is for its best site. The 12 chances that H₂ or CH₄ reacts at a collision with a metal were 1.6 decades off, too high in 12, which passes (rev-vdW-DF2 was 1.0 decades off, too high in 10, and passes). The 43 full layers' densities were 27% off, which misses. On metals the outcome was right for 42 of 43 molecules that react on heating, and 18 of 27 that leave whole, which misses. Another 5 of its slowest cases hadn't ended. No rate was checked for a precursor of Mo, Ru or Hf, on a native oxide, or for any precursor on a layer. These are calculated steps on ideal slabs, and no forecast of whether or where a film grows, even where the methods agree. A rule that we built on such steps called 22 of 50 published cases of selective deposition rightly (44%), where always saying “no selectivity” gets 25."], "members": [{"member": "amorphous Al₂O₃ with 7.2 OH per nm²", "note": "Its cell is the wider one.", "r²SCAN+rVV10": -1.42, "rev-vdW-DF2": -1.25, "optB88-vdW": -1.59, "HSE06-D3(BJ)": -1.47, "ωB97M-V": -1.57}, {"member": "amorphous HfO₂ with 6.7 OH per nm²", "note": "The bound molecule comes within 2.4 Å of its periodic image, so its energy includes that contact.", "r²SCAN+rVV10": -1.42, "rev-vdW-DF2": -1.1, "optB88-vdW": -1.5, "HSE06-D3(BJ)": -1.59, "ωB97M-V": -1.61}, {"member": "amorphous SiO₂ with 4.1 OH per nm²", "r²SCAN+rVV10": -1.21, "rev-vdW-DF2": -1.17, "optB88-vdW": -1.47, "HSE06-D3(BJ)": -1.28, "ωB97M-V": -1.17}, {"member": "amorphous Si₃N₄ with 4.3 NH₂ and 4.3 NH per nm²", "note": "Its cell is the wider one.", "r²SCAN+rVV10": -0.87, "rev-vdW-DF2": -0.75, "optB88-vdW": -1.04, "HSE06-D3(BJ)": -0.92, "ωB97M-V": -0.97}, {"member": "bare Cu(111)", "note": "Its cell is the wider one.", "r²SCAN+rVV10": -1.31, "rev-vdW-DF2": -0.95, "optB88-vdW": -1.15}, {"member": "bare Mo(110)", "note": "The bound molecule comes within 2.4 Å of its periodic image, so its energy includes that contact.", "r²SCAN+rVV10": -1.66, "rev-vdW-DF2": -1.4, "optB88-vdW": -1.51}, {"member": "bare Ru(0001)", "note": "The bound molecule comes within 2.3 Å of its periodic image, so its energy includes that contact.", "r²SCAN+rVV10": -1.82, "rev-vdW-DF2": -1.41}, {"member": "bare TiN(100)", "note": "The bound molecule comes within 2.4 Å of its periodic image, so its energy includes that contact.", "r²SCAN+rVV10": -1.53, "rev-vdW-DF2": -1.24, "optB88-vdW": -1.51}, {"member": "bare W(110)", "note": "The bound molecule comes within 2.4 Å of its periodic image, so its energy includes that contact.", "r²SCAN+rVV10": -1.73, "rev-vdW-DF2": -1.41, "optB88-vdW": -1.49}, {"member": "methylated amorphous SiO₂ (a model of SiOCH), with 2.8 Si–CH₃ and 1.4 OH per nm²", "r²SCAN+rVV10": -1.05, "rev-vdW-DF2": -1.02, "optB88-vdW": -1.32, "HSE06-D3(BJ)": -1.14, "ωB97M-V": -1.05}]}, {"quantity": "the energy of the fastest reaction's top, from the reactants, in eV", "methods_and_checks": ["Plane-wave PAW DFT on slabs in the DFT code. Learned potentials proposed the structures, r²SCAN+rVV10 converged them, and any other method is a single point on those. Energies have no zero-point terms. The fastest of the searched reactions is taken for each member, by transition-state theory at 250 °C and 10 Pa, so its sort can change along the series. No rate can exceed the gas's collisions with a site. A star marks what is bound to the surface, and an amorphous face is one small patch, whose sites may not be typical. A product can fall back until its by-product leaves, or until a further step uses it up, which is assumed to take a second. An H atom that splits off an arriving molecule on a metal is assumed not to return. This method's transition states missed our check against measurements: r²SCAN+rVV10 put 18 of 19, mostly of small molecules on silicon and metals, lower against the gas than experiments do, and was off by 0.38 eV on average (76% of their mean size, or 3.7 decades in a rate at 250 °C), and rev-vdW-DF2 by 0.30 eV (59%). A second check judged r²SCAN+rVV10's mean errors by pass marks that we fixed beforehand. Its measurements are mostly of small molecules, and its desorptions mostly of weakly bound ones, near 200 K. The 55 free-energy barriers to desorption from metals were 22% off, mostly too high, which passes, but is no better than guessing one value for all (rev-vdW-DF2 was 30% off, mostly too low, and misses). Without Au and Ag r²SCAN+rVV10's error is 32%, which would miss. The 31 on bare oxides and graphite were 18% off, which passes (rev-vdW-DF2 was 29% off, and misses). The 20 prefactors of desorption were 1.5 decades off, mostly too high, which only just passes, but is no better than guessing one value for all. The 16 free-energy barriers to a first reaction on metals were 26% off, mostly too low, which misses (rev-vdW-DF2 was 26% off, mostly too low, and misses). The 14 free-energy barriers to a layer's decomposition on metals were 51% off, mostly too high, which misses, and is no better than guessing one value for all (rev-vdW-DF2 was 50% off, and misses). The worst was four times too high, in a perfect layer that left its fragments no free site, and 3 more layers gave no value. The 10 chances that a precursor reacts at a collision were 4.2 decades off, too high in 8, which misses, and is no better than guessing one value for all (rev-vdW-DF2 was 4.0 decades off, too high in 8, and misses). About half of those references are our estimates from the dose that saturates a face, whereas the calculation is for its best site. The 12 chances that H₂ or CH₄ reacts at a collision with a metal were 1.6 decades off, too high in 12, which passes (rev-vdW-DF2 was 1.0 decades off, too high in 10, and passes). The 43 full layers' densities were 27% off, which misses. On metals the outcome was right for 42 of 43 molecules that react on heating, and 18 of 27 that leave whole, which misses. Another 5 of its slowest cases hadn't ended. No rate was checked for a precursor of Mo, Ru or Hf, on a native oxide, or for any precursor on a layer. These are calculated steps on ideal slabs, and no forecast of whether or where a film grows, even where the methods agree. A rule that we built on such steps called 22 of 50 published cases of selective deposition rightly (44%), where always saying “no selectivity” gets 25."], "members": [{"member": "amorphous Al₂O₃ with 7.2 OH per nm²", "note": "O–H* + SiMe₂(nBu)(NMe₂) → O–SiMe₂(nBu)* + HNMe₂. Another proposed path, which might be lower, came to nothing in DFT. Its cell is the wider one.", "r²SCAN+rVV10": -0.43, "rev-vdW-DF2": -0.31, "optB88-vdW": -0.59, "HSE06-D3(BJ)": -0.46, "ωB97M-V": -0.46}, {"member": "amorphous HfO₂ with 6.7 OH per nm²", "note": "O–H* + SiMe₂(nBu)(NMe₂) → O–SiMe₂(nBu)* + HNMe₂. The bound molecule comes within 2.4 Å of its periodic image, so its energy includes that contact.", "r²SCAN+rVV10": -0.33, "rev-vdW-DF2": -0.18, "optB88-vdW": -0.48, "HSE06-D3(BJ)": -0.37, "ωB97M-V": -0.35}, {"member": "amorphous SiO₂ with 4.1 OH per nm²", "note": "O–H* + SiMe₂(nBu)(NMe₂) → O–SiMe₂(nBu)* + HNMe₂. Another reaction is quicker, but mostly turns back (SiMe₂(nBu)(NMe₂) → SiC₈H₂₁N(H)*, with what it took from the face in brackets).", "r²SCAN+rVV10": -0.66, "rev-vdW-DF2": -0.57, "optB88-vdW": -0.87, "HSE06-D3(BJ)": -0.65, "ωB97M-V": -0.68}, {"member": "amorphous Si₃N₄ with 4.3 NH₂ and 4.3 NH per nm²", "note": "N–H* + SiMe₂(nBu)(NMe₂) → N–SiMe₂(nBu)* + HNMe₂. Its cell is the wider one.", "r²SCAN+rVV10": 0.52, "rev-vdW-DF2": 0.54, "optB88-vdW": 0.29, "HSE06-D3(BJ)": 0.41, "ωB97M-V": 0.45}, {"member": "bare Cu(111)", "note": "SiMe₂(nBu)(NMe₂) → C₈H₂₀NSi* + H*, by C–H scission. Another proposed path, which might be lower, came to nothing in DFT. Its cell is the wider one.", "r²SCAN+rVV10": -0.14, "rev-vdW-DF2": 0.33, "optB88-vdW": 0.25}, {"member": "bare Mo(110)", "note": "SiMe₂(nBu)(NMe₂) → C₈H₂₀NSi* + H*, by C–H scission. The bound molecule comes within 2.4 Å of its periodic image, so its energy includes that contact.", "r²SCAN+rVV10": -1.22, "rev-vdW-DF2": -0.98, "optB88-vdW": -1.0}, {"member": "bare Ru(0001)", "note": "SiMe₂(nBu)(NMe₂) → C₈H₂₀NSi* + H*, by C–H scission. The bound molecule comes within 2.3 Å of its periodic image, so its energy includes that contact.", "r²SCAN+rVV10": -1.54, "rev-vdW-DF2": -1.09, "optB88-vdW": -1.07}, {"member": "bare TiN(100)", "note": "SiMe₂(nBu)(NMe₂) → C₈H₂₀NSi* + H*, by C–H scission, on the face's metal atoms. Another reaction is quicker, but mostly turns back (SiMe₂(nBu)(NMe₂) → C₈H₂₀NSi* + H*, by C–H scission, with the H going to the face's N). The bound molecule comes within 2.4 Å of its periodic image, so its energy includes that contact.", "r²SCAN+rVV10": -0.01, "rev-vdW-DF2": 0.29, "optB88-vdW": 0.04}, {"member": "bare W(110)", "note": "SiMe₂(nBu)(NMe₂) → C₈H₂₀NSi* + H*, by C–H scission. The bound molecule comes within 2.4 Å of its periodic image, so its energy includes that contact.", "r²SCAN+rVV10": -1.43, "rev-vdW-DF2": -1.09, "optB88-vdW": -1.08}, {"member": "methylated amorphous SiO₂ (a model of SiOCH), with 2.8 Si–CH₃ and 1.4 OH per nm²", "note": "O–H* + SiMe₂(nBu)(NMe₂) → O–SiMe₂(nBu)* + HNMe₂.", "r²SCAN+rVV10": -0.46, "rev-vdW-DF2": -0.45, "optB88-vdW": -0.8, "HSE06-D3(BJ)": -0.53, "ωB97M-V": -0.56}], "agreement": {"margin": 0.03, "all methods": {"on_each_member's_sign": {"agree": 8, "disagree": 1, "too_close_to_tell": 1}, "on_each_pair's_order": {"agree": 42, "disagree": 1, "too_close_to_tell": 2}}, "rev-vdW-DF2 against r²SCAN+rVV10": {"on_each_member's_sign": {"agree": 8, "disagree": 1, "too_close_to_tell": 1}, "on_each_pair's_order": {"agree": 42, "disagree": 1, "too_close_to_tell": 2}, "mean_difference": 0.219, "mean_absolute_difference_as_percent_of_the_mean_size": 32.5, "mean_absolute_difference_in_changes_between_members_as_percent_of_their_mean_size": 25.9}, "optB88-vdW against r²SCAN+rVV10": {"on_each_member's_sign": {"agree": 8, "disagree": 1, "too_close_to_tell": 1}, "on_each_pair's_order": {"agree": 42, "disagree": 1, "too_close_to_tell": 2}, "mean_difference": 0.039, "mean_absolute_difference_as_percent_of_the_mean_size": 38.1, "mean_absolute_difference_in_changes_between_members_as_percent_of_their_mean_size": 45.2}, "HSE06-D3(BJ) against r²SCAN+rVV10": {"on_each_member's_sign": {"agree": 5, "disagree": 0}, "on_each_pair's_order": {"agree": 9, "disagree": 0, "too_close_to_tell": 1}, "mean_difference": -0.048, "mean_absolute_difference_as_percent_of_the_mean_size": 10.8, "mean_absolute_difference_in_changes_between_members_as_percent_of_their_mean_size": 11.2}, "ωB97M-V against r²SCAN+rVV10": {"on_each_member's_sign": {"agree": 5, "disagree": 0}, "on_each_pair's_order": {"agree": 9, "disagree": 0, "too_close_to_tell": 1}, "mean_difference": -0.048, "mean_absolute_difference_as_percent_of_the_mean_size": 10.0, "mean_absolute_difference_in_changes_between_members_as_percent_of_their_mean_size": 8.4}}}, {"quantity": "the fastest reaction's barrier from the bound molecule, in eV", "methods_and_checks": ["Plane-wave PAW DFT on slabs in the DFT code. Learned potentials proposed the structures, r²SCAN+rVV10 converged them, and any other method is a single point on those. Energies have no zero-point terms. The fastest of the searched reactions is taken for each member, by transition-state theory at 250 °C and 10 Pa, so its sort can change along the series. No rate can exceed the gas's collisions with a site. A star marks what is bound to the surface, and an amorphous face is one small patch, whose sites may not be typical. A product can fall back until its by-product leaves, or until a further step uses it up, which is assumed to take a second. An H atom that splits off an arriving molecule on a metal is assumed not to return. This method's transition states missed our check against measurements: r²SCAN+rVV10 put 18 of 19, mostly of small molecules on silicon and metals, lower against the gas than experiments do, and was off by 0.38 eV on average (76% of their mean size, or 3.7 decades in a rate at 250 °C), and rev-vdW-DF2 by 0.30 eV (59%). A second check judged r²SCAN+rVV10's mean errors by pass marks that we fixed beforehand. Its measurements are mostly of small molecules, and its desorptions mostly of weakly bound ones, near 200 K. The 55 free-energy barriers to desorption from metals were 22% off, mostly too high, which passes, but is no better than guessing one value for all (rev-vdW-DF2 was 30% off, mostly too low, and misses). Without Au and Ag r²SCAN+rVV10's error is 32%, which would miss. The 31 on bare oxides and graphite were 18% off, which passes (rev-vdW-DF2 was 29% off, and misses). The 20 prefactors of desorption were 1.5 decades off, mostly too high, which only just passes, but is no better than guessing one value for all. The 16 free-energy barriers to a first reaction on metals were 26% off, mostly too low, which misses (rev-vdW-DF2 was 26% off, mostly too low, and misses). The 14 free-energy barriers to a layer's decomposition on metals were 51% off, mostly too high, which misses, and is no better than guessing one value for all (rev-vdW-DF2 was 50% off, and misses). The worst was four times too high, in a perfect layer that left its fragments no free site, and 3 more layers gave no value. The 10 chances that a precursor reacts at a collision were 4.2 decades off, too high in 8, which misses, and is no better than guessing one value for all (rev-vdW-DF2 was 4.0 decades off, too high in 8, and misses). About half of those references are our estimates from the dose that saturates a face, whereas the calculation is for its best site. The 12 chances that H₂ or CH₄ reacts at a collision with a metal were 1.6 decades off, too high in 12, which passes (rev-vdW-DF2 was 1.0 decades off, too high in 10, and passes). The 43 full layers' densities were 27% off, which misses. On metals the outcome was right for 42 of 43 molecules that react on heating, and 18 of 27 that leave whole, which misses. Another 5 of its slowest cases hadn't ended. No rate was checked for a precursor of Mo, Ru or Hf, on a native oxide, or for any precursor on a layer. These are calculated steps on ideal slabs, and no forecast of whether or where a film grows, even where the methods agree. A rule that we built on such steps called 22 of 50 published cases of selective deposition rightly (44%), where always saying “no selectivity” gets 25."], "members": [{"member": "amorphous Al₂O₃ with 7.2 OH per nm²", "note": "O–H* + SiMe₂(nBu)(NMe₂) → O–SiMe₂(nBu)* + HNMe₂. Another proposed path, which might be lower, came to nothing in DFT. Its cell is the wider one.", "r²SCAN+rVV10": 0.99, "rev-vdW-DF2": 0.94, "optB88-vdW": 1.01, "HSE06-D3(BJ)": 1.01, "ωB97M-V": 1.11}, {"member": "amorphous HfO₂ with 6.7 OH per nm²", "note": "O–H* + SiMe₂(nBu)(NMe₂) → O–SiMe₂(nBu)* + HNMe₂. The bound molecule comes within 2.4 Å of its periodic image, so its energy includes that contact.", "r²SCAN+rVV10": 1.09, "rev-vdW-DF2": 0.92, "optB88-vdW": 1.02, "HSE06-D3(BJ)": 1.21, "ωB97M-V": 1.26}, {"member": "amorphous SiO₂ with 4.1 OH per nm²", "note": "O–H* + SiMe₂(nBu)(NMe₂) → O–SiMe₂(nBu)* + HNMe₂. Another reaction is quicker, but mostly turns back (SiMe₂(nBu)(NMe₂) → SiC₈H₂₁N(H)*, with what it took from the face in brackets).", "r²SCAN+rVV10": 0.55, "rev-vdW-DF2": 0.6, "optB88-vdW": 0.61, "HSE06-D3(BJ)": 0.63, "ωB97M-V": 0.49}, {"member": "amorphous Si₃N₄ with 4.3 NH₂ and 4.3 NH per nm²", "note": "N–H* + SiMe₂(nBu)(NMe₂) → N–SiMe₂(nBu)* + HNMe₂. Its cell is the wider one.", "r²SCAN+rVV10": 1.38, "rev-vdW-DF2": 1.29, "optB88-vdW": 1.33, "HSE06-D3(BJ)": 1.34, "ωB97M-V": 1.42}, {"member": "bare Cu(111)", "note": "SiMe₂(nBu)(NMe₂) → C₈H₂₀NSi* + H*, by C–H scission. Another proposed path, which might be lower, came to nothing in DFT. Its cell is the wider one.", "r²SCAN+rVV10": 1.17, "rev-vdW-DF2": 1.28, "optB88-vdW": 1.39}, {"member": "bare Mo(110)", "note": "SiMe₂(nBu)(NMe₂) → C₈H₂₀NSi* + H*, by C–H scission. The bound molecule comes within 2.4 Å of its periodic image, so its energy includes that contact.", "r²SCAN+rVV10": 0.44, "rev-vdW-DF2": 0.42, "optB88-vdW": 0.5}, {"member": "bare Ru(0001)", "note": "SiMe₂(nBu)(NMe₂) → C₈H₂₀NSi* + H*, by C–H scission. The bound molecule comes within 2.3 Å of its periodic image, so its energy includes that contact.", "r²SCAN+rVV10": 0.28, "rev-vdW-DF2": 0.32, "optB88-vdW": 0.45}, {"member": "bare TiN(100)", "note": "SiMe₂(nBu)(NMe₂) → C₈H₂₀NSi* + H*, by C–H scission, on the face's metal atoms. Another reaction is quicker, but mostly turns back (SiMe₂(nBu)(NMe₂) → C₈H₂₀NSi* + H*, by C–H scission, with the H going to the face's N). The bound molecule comes within 2.4 Å of its periodic image, so its energy includes that contact.", "rev-vdW-DF2": 1.53, "optB88-vdW": 1.55}, {"member": "bare W(110)", "note": "SiMe₂(nBu)(NMe₂) → C₈H₂₀NSi* + H*, by C–H scission. The bound molecule comes within 2.4 Å of its periodic image, so its energy includes that contact.", "r²SCAN+rVV10": 0.29, "rev-vdW-DF2": 0.31, "optB88-vdW": 0.41}, {"member": "methylated amorphous SiO₂ (a model of SiOCH), with 2.8 Si–CH₃ and 1.4 OH per nm²", "note": "O–H* + SiMe₂(nBu)(NMe₂) → O–SiMe₂(nBu)* + HNMe₂.", "r²SCAN+rVV10": 0.58, "rev-vdW-DF2": 0.57, "optB88-vdW": 0.52, "HSE06-D3(BJ)": 0.61, "ωB97M-V": 0.5}]}, {"quantity": "the fastest reaction's effective free-energy barrier G at 250 °C and 10 Pa, in eV, such that its rate for a site is (kT/h) exp(−G/kT)", "methods_and_checks": ["Plane-wave PAW DFT on slabs in the DFT code. Learned potentials proposed the structures, r²SCAN+rVV10 converged them, and any other method is a single point on those. Energies have no zero-point terms. The fastest of the searched reactions is taken for each member, by transition-state theory at 250 °C and 10 Pa, so its sort can change along the series. No rate can exceed the gas's collisions with a site. A star marks what is bound to the surface, and an amorphous face is one small patch, whose sites may not be typical. A product can fall back until its by-product leaves, or until a further step uses it up, which is assumed to take a second. An H atom that splits off an arriving molecule on a metal is assumed not to return. This method's transition states missed our check against measurements: r²SCAN+rVV10 put 18 of 19, mostly of small molecules on silicon and metals, lower against the gas than experiments do, and was off by 0.38 eV on average (76% of their mean size, or 3.7 decades in a rate at 250 °C), and rev-vdW-DF2 by 0.30 eV (59%). A second check judged r²SCAN+rVV10's mean errors by pass marks that we fixed beforehand. Its measurements are mostly of small molecules, and its desorptions mostly of weakly bound ones, near 200 K. The 55 free-energy barriers to desorption from metals were 22% off, mostly too high, which passes, but is no better than guessing one value for all (rev-vdW-DF2 was 30% off, mostly too low, and misses). Without Au and Ag r²SCAN+rVV10's error is 32%, which would miss. The 31 on bare oxides and graphite were 18% off, which passes (rev-vdW-DF2 was 29% off, and misses). The 20 prefactors of desorption were 1.5 decades off, mostly too high, which only just passes, but is no better than guessing one value for all. The 16 free-energy barriers to a first reaction on metals were 26% off, mostly too low, which misses (rev-vdW-DF2 was 26% off, mostly too low, and misses). The 14 free-energy barriers to a layer's decomposition on metals were 51% off, mostly too high, which misses, and is no better than guessing one value for all (rev-vdW-DF2 was 50% off, and misses). The worst was four times too high, in a perfect layer that left its fragments no free site, and 3 more layers gave no value. The 10 chances that a precursor reacts at a collision were 4.2 decades off, too high in 8, which misses, and is no better than guessing one value for all (rev-vdW-DF2 was 4.0 decades off, too high in 8, and misses). About half of those references are our estimates from the dose that saturates a face, whereas the calculation is for its best site. The 12 chances that H₂ or CH₄ reacts at a collision with a metal were 1.6 decades off, too high in 12, which passes (rev-vdW-DF2 was 1.0 decades off, too high in 10, and passes). The 43 full layers' densities were 27% off, which misses. On metals the outcome was right for 42 of 43 molecules that react on heating, and 18 of 27 that leave whole, which misses. Another 5 of its slowest cases hadn't ended. No rate was checked for a precursor of Mo, Ru or Hf, on a native oxide, or for any precursor on a layer. These are calculated steps on ideal slabs, and no forecast of whether or where a film grows, even where the methods agree. A rule that we built on such steps called 22 of 50 published cases of selective deposition rightly (44%), where always saying “no selectivity” gets 25."], "members": [{"member": "amorphous Al₂O₃ with 7.2 OH per nm²", "note": "O–H* + SiMe₂(nBu)(NMe₂) → O–SiMe₂(nBu)* + HNMe₂. Another proposed path, which might be lower, came to nothing in DFT. In r²SCAN+rVV10 that rate is 10^-2.0 s⁻¹. Its cell is the wider one.", "r²SCAN+rVV10": 1.56, "rev-vdW-DF2": 1.69, "optB88-vdW": 1.41, "HSE06-D3(BJ)": 1.54, "ωB97M-V": 1.53}, {"member": "amorphous HfO₂ with 6.7 OH per nm²", "note": "O–H* + SiMe₂(nBu)(NMe₂) → O–SiMe₂(nBu)* + HNMe₂. In r²SCAN+rVV10 that rate is 10^-2.7 s⁻¹. The bound molecule comes within 2.4 Å of its periodic image, so its energy includes that contact.", "r²SCAN+rVV10": 1.63, "rev-vdW-DF2": 1.77, "optB88-vdW": 1.47, "HSE06-D3(BJ)": 1.58, "ωB97M-V": 1.6}, {"member": "amorphous SiO₂ with 4.1 OH per nm²", "note": "O–H* + SiMe₂(nBu)(NMe₂) → O–SiMe₂(nBu)* + HNMe₂. Another reaction is quicker, but mostly turns back (SiMe₂(nBu)(NMe₂) → SiC₈H₂₁N(H)*, with what it took from the face in brackets). In r²SCAN+rVV10 that rate is 10^1.2 s⁻¹.", "r²SCAN+rVV10": 1.23, "rev-vdW-DF2": 1.32, "optB88-vdW": 1.03, "HSE06-D3(BJ)": 1.24, "ωB97M-V": 1.21}, {"member": "amorphous Si₃N₄ with 4.3 NH₂ and 4.3 NH per nm²", "note": "N–H* + SiMe₂(nBu)(NMe₂) → N–SiMe₂(nBu)* + HNMe₂. In r²SCAN+rVV10 that rate is 10^-9.8 s⁻¹. Its cell is the wider one.", "r²SCAN+rVV10": 2.37, "rev-vdW-DF2": 2.39, "optB88-vdW": 2.14, "HSE06-D3(BJ)": 2.27, "ωB97M-V": 2.31}, {"member": "bare Cu(111)", "note": "SiMe₂(nBu)(NMe₂) → C₈H₂₀NSi* + H*, by C–H scission. Another proposed path, which might be lower, came to nothing in DFT. In r²SCAN+rVV10 that rate is 10^-0.9 s⁻¹. By r²SCAN+rVV10 at 250 °C its H could return within a second, so its rate holds only if that H is carried off. Its cell is the wider one.", "r²SCAN+rVV10": 1.44, "rev-vdW-DF2": 1.91, "optB88-vdW": 1.83}, {"member": "bare Mo(110)", "note": "SiMe₂(nBu)(NMe₂) → C₈H₂₀NSi* + H*, by C–H scission. In r²SCAN+rVV10 that rate is 10^4.3 s⁻¹. The bound molecule comes within 2.4 Å of its periodic image, so its energy includes that contact.", "r²SCAN+rVV10": 0.91, "rev-vdW-DF2": 0.91, "optB88-vdW": 0.91}, {"member": "bare Ru(0001)", "note": "SiMe₂(nBu)(NMe₂) → C₈H₂₀NSi* + H*, by C–H scission. In r²SCAN+rVV10 that rate is 10^4.3 s⁻¹. The bound molecule comes within 2.3 Å of its periodic image, so its energy includes that contact.", "r²SCAN+rVV10": 0.91, "rev-vdW-DF2": 0.91, "optB88-vdW": 0.91}, {"member": "bare TiN(100)", "note": "SiMe₂(nBu)(NMe₂) → C₈H₂₀NSi* + H*, by C–H scission, on the face's metal atoms. Another reaction is quicker, but mostly turns back (SiMe₂(nBu)(NMe₂) → C₈H₂₀NSi* + H*, by C–H scission, with the H going to the face's N). In r²SCAN+rVV10 that rate is 10^-3.2 s⁻¹. The bound molecule comes within 2.4 Å of its periodic image, so its energy includes that contact.", "rev-vdW-DF2": 1.98, "optB88-vdW": 1.73}, {"member": "bare W(110)", "note": "SiMe₂(nBu)(NMe₂) → C₈H₂₀NSi* + H*, by C–H scission. In r²SCAN+rVV10 that rate is 10^4.3 s⁻¹. The bound molecule comes within 2.4 Å of its periodic image, so its energy includes that contact.", "r²SCAN+rVV10": 0.91, "rev-vdW-DF2": 0.91, "optB88-vdW": 0.91}, {"member": "methylated amorphous SiO₂ (a model of SiOCH), with 2.8 Si–CH₃ and 1.4 OH per nm²", "note": "O–H* + SiMe₂(nBu)(NMe₂) → O–SiMe₂(nBu)* + HNMe₂. In r²SCAN+rVV10 that rate is 10^-0.7 s⁻¹.", "r²SCAN+rVV10": 1.42, "rev-vdW-DF2": 1.44, "optB88-vdW": 1.09, "HSE06-D3(BJ)": 1.36, "ωB97M-V": 1.33}]}]}